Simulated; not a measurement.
{"step": "cyclo[CCHCHCHCH]* → CHCHCHCHC*", "face": "PtSi(011)", "about": "Part of a network of reactions for the thermal atomic layer deposition of PtSi on itself. The slab was cut from the crystal at rev-vdW-DF2's lattice (a = 5.657, b = 3.626, c = 5.967 Å), and is 8.2 Å thick, with its lowest 50% of atoms held and Si outermost. In rev-vdW-DF2 it had the lowest surface energy of 37 endings of 9 low-index faces that aren't polar, each in its smallest cell, at chemical potentials midway between those of the film's equilibria with its two neighbouring solids. In rev-vdW-DF2's tests of this slab with Cl, CO and an adatom, a finer k-mesh than the energies' moved an energy of adsorption by up to 0.02 eV (1.4%), and more held layers by 0.11 eV (9.7%), where the percentages are of those energies' mean size.", "method": "Plane-wave PAW DFT in our DFT code. rev-vdW-DF2 made the structures and vibrations, from starts that learned potentials proposed, and r²SCAN+rVV10, optB88-vdW and RPBE are single points on those structures. optB88-vdW is close kin to rev-vdW-DF2, so their agreement shows little, and RPBE has no dispersion, so it binds large fragments too weakly. A star marks what is adsorbed. Each fragment is alone in its cell on a clean face, where a film that grows is crowded and rough. Energies are electronic, with no zero-point energy unless they say so. The slab is Pt48Si48, with its lowest 48 atoms held, in a cell of 1.58 nm² by 25 Å, with a dipole correction. Its k-mesh is 2×2 shifted for structures and 2×2 shifted for energies, which are extrapolated from a Gaussian smearing of 0.2 eV. Each energy had a search for lower electronic states. rev-vdW-DF2's also tested for a magnet, and the other methods have spin only where it found one. Wavenumbers are with the slab held still, so by the reduced mass the stretch of a bond to one of its atoms is too low, by up to about half where that atom is much the lighter. Reactants and products are each at their lowest found, and apart, from runs that aren't among those timed here. Atoms count as bonded within 1.22 times the sum of their covalent radii plus 0.1 Å, and hollows of different stacking aren't told apart.", "search": "The learned potential PET-MAD began 18 scans and 40 guesses with the bonds half made, and refined the lowest, which it also tried at 24 other places. Another learned potential climbed from 32 copies of the lowest tops. DFT tried 3 of the lowest paths, and a lower one may exist. Moves between sites and conformers are taken to be faster than the step. One calculator jumped between all these structures, which is the likely cause of any warning on its trajectory's energy.", "known_errors": ["Against 15 barriers of small molecules on Ru, Rh, Ir and NiAl, derived from measurements (three are those of functionals that match molecular beams, one of them RPBE), the mean absolute error was 0.41 eV (46% of the mean size) in rev-vdW-DF2, 0.50 (55%) in r²SCAN+rVV10, 0.35 (39%) in optB88-vdW and 0.16 (18%) in RPBE. On average rev-vdW-DF2 put the 7 from the gas 0.56 eV (77%) too low, the 5 splittings on the surface 0.29 eV (31%) too low and the 3 recombinations 0.28 eV (22%) too high. In rev-vdW-DF2, 29 differences between them of over 0.2 eV (0.87 on average) were 58% off, and 86% had the right sign. So rev-vdW-DF2 missed our pass mark (0.2 eV and 25%, with differences under 50% off and 85% right in sign). RPBE met it. Trends between faces are barely tested. No measured case had a halogen, a precursor or a large ligand, or was on Mo or a silicide.", "A random 162 steps were searched again on PET-MAD alone, about three times as hard and from another seed. In rev-vdW-DF2 its top was over 0.1 eV lower (about 14% of a typical barrier) in 24, and that much higher in 11. Only 10 of the lower ones were converged saddles that lead to the products, and those were at most 0.5 eV lower.", "As a test of the program alone, VASP made r²SCAN+rVV10 single points on the same structures for 1099 steps of smaller fragments without spin. Its barriers differed from our DFT code's by a mean 0.004 eV (0.6% of their mean size), and by at most 0.03."], "outcome": "The top is a saddle that was converged on DFT's forces, with a negative curvature along its mode. DFT relaxations from its two sides gave the structures before and after it. Those could stop at 0.05 eV/Å, so either may be a shelf and no true minimum.", "top_above_the_reactants_eV": {"rev-vdW-DF2": 2.1, "r²SCAN+rVV10": 2.19, "optB88-vdW": 2.06, "RPBE": 2.14, "range": "0.13 eV, 6% of their mean size (0.13 eV without RPBE)"}, "reaction_energy_eV": {"rev-vdW-DF2": 0.69, "r²SCAN+rVV10": 0.58, "optB88-vdW": 0.59, "RPBE": 0.51, "range": "0.18 eV, 30% of their mean size (0.11 eV without RPBE)", "signs": "agree"}, "rates": {"about": "By transition-state theory, at kT/h over the highest in free energy of the top and the two sides, with no tunnelling, diffusion or count of equivalent paths. Where two fragments meet, a constant is per site, and is to be multiplied by both coverages. The adsorbate's atoms vibrate harmonically on a rigid slab, with imaginary modes and those under 50 cm⁻¹ raised to that, which understates the entropy of what is loosely bound.", "°C": [200, 300, 400], "forward": {"rev-vdW-DF2_zero_point_change_to_the_top_eV": -0.11, "rev-vdW-DF2_prefactor_over_the_top_at_300_°C_per_s": "1.8e+13", "log10_rate_constant_per_s": {"rev-vdW-DF2": [-8.0, -4.2, -1.5], "r²SCAN+rVV10": [-9.0, -5.1, -2.2], "optB88-vdW": [-7.6, -3.9, -1.3], "RPBE": [-8.5, -4.6, -1.9], "range": [1.4, 1.2, 0.9], "range_without_RPBE": [1.4, 1.2, 0.9]}}, "backward": {"rev-vdW-DF2_zero_point_change_to_the_top_eV": -0.1, "rev-vdW-DF2_prefactor_over_the_top_at_300_°C_per_s": "1.7e+13", "log10_rate_constant_per_s": {"rev-vdW-DF2": [-0.8, 1.7, 3.5], "r²SCAN+rVV10": [-3.0, -0.1, 2.0], "optB88-vdW": [-1.4, 1.3, 3.1], "RPBE": [-3.1, -0.2, 1.9], "range": [2.3, 1.9, 1.6], "range_without_RPBE": [2.2, 1.8, 1.5]}}}, "in_rev-vdW-DF2": {"apart": {"cyclo[CCHCHCHCH]*": "C to 1 Si (×2)", "CHCHCHCHC*": "C to 2 Si; C to 1 Si"}, "along_the_path": {"before": {"eV_against_the_top_on_the_structures_mesh": -2.08, "parting_C1–C8_Å": 1.53, "bonded": "C to 1 Si (×2)"}, "top": {"eV_against_the_top_on_the_structures_mesh": 0.0, "parting_C1–C8_Å": 2.59, "bonded": "C to 1 Pt and 1 Si; C to 1 Si"}, "after": {"eV_against_the_top_on_the_structures_mesh": -0.44, "parting_C1–C8_Å": 3.29, "bonded": "C to 1 Pt and 1 Si; C to 1 Si"}}, "at_the_top": {"bonds_to_the_slab_Å": {"C1–Si(s)": [1.79], "C1–Pt(s)": [2.39], "C8–Si(s)": [1.86]}, "own_bonds_Å": {"C1–C2": 1.38, "C2–H3": 1.1, "C2–C4": 1.41, "C4–H5": 1.09, "C4–C6": 1.4, "C6–H7": 1.1, "C6–C8": 1.4, "C8–H9": 1.1}, "bader_charge_e": -1.47, "bader_charges_e": {"C1": -0.93, "C2": 0.01, "H3": 0.06, "C4": 0.0, "H5": 0.04, "C6": 0.0, "H7": 0.04, "C8": -0.74, "H9": 0.05}, "work_function_eV": {"clean": 5.07, "with_it": 4.67}, "d_band_centre_of_the_bonded_atoms_when_clean_eV": -3.52, "largest_move_of_a_slab_atom_Å": 0.12, "wavenumbers_cm-1": "376i 62 107 111 220 246 293 443 551 583 658 744 784 846 905 1005 1097 1136 1195 1259 1349 1419 1484 2965 2966 3025 3098", "structure_Å": "C1 0.00 0.00 1.16; C2 0.57 -0.93 2.00; H3 1.67 -0.99 2.05; C4 -0.20 -1.80 2.80; H5 0.30 -2.48 3.49; C6 -1.59 -1.70 2.77; H7 -2.14 -2.09 3.64; C8 -2.30 -0.99 1.80; H9 -3.28 -0.59 2.12; Pt(s) -0.02 -1.03 -1.00; Si(s) 0.10 1.34 -0.03; Si(s) -2.23 -1.18 -0.04"}}, "notes_on_the_results": {"doubts": ["CHCHCHCHC* moves an atom of the slab by 1.25 Å, so it doesn't simply lie on the face as that was cut."]}, "run_times": ["a search for a fragment's poses with the learned potential PET-MAD (105 atoms): 623 s on 16 vCPUs (AMD EPYC).", "a search for a step's saddles with the learned potential PET-MAD (105 atoms): 652 s on 16 vCPUs (Intel Xeon).", "rev-vdW-DF2 search for a saddle and its ends in our DFT code, with the learned potential PET-MAD choosing the steps, 2 runs (105 atoms): 1,383 to 2,393 s each on 16 vCPUs (Intel Xeon).", "rev-vdW-DF2 relaxation of a slab in our DFT code (96 atoms): 43 s on 16 vCPUs (AMD EPYC).", "rev-vdW-DF2 single point on a slab in our DFT code, with a search for lower electronic states, 3 runs (96 to 105 atoms): 25 to 1,033 s each on 16 vCPUs (AMD EPYC, Intel Xeon).", "r²SCAN+rVV10 single point on a slab in our DFT code, with a search for lower electronic states, 2 runs (96 to 105 atoms): 137 to 232 s each on 16 vCPUs (AMD EPYC, Intel Xeon).", "optB88-vdW single point on a slab in our DFT code, with a search for lower electronic states, 2 runs (96 to 105 atoms): 42 to 163 s each on 16 vCPUs (AMD EPYC, Intel Xeon).", "RPBE single point on a slab in our DFT code, with a search for lower electronic states, 2 runs (96 to 105 atoms): 25 to 32 s each on 16 vCPUs (AMD EPYC).", "searches for saddles and their ends with a learned potential, and not DFT (105 atoms): 23 s on one shared H100.", "rev-vdW-DF2 force constants of an adsorbate by finite differences in our DFT code, 2 runs (105 atoms): 807 to 895 s each on 16 vCPUs (AMD EPYC, Intel Xeon)."]}